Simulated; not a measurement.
{"formula": "Sr2MgTeO6", "space_group": "C2/m", "property": "point defect", "of": {"defect": "Li on Sr's site"}, "method": {"name": "r²SCAN supercell at one k-point, searched from several starting structures in PBEsol, corrected for its size, and set against HSE06's band edges", "program": "VASP 6.6.1, with our DFT code for the band edges and the permittivity, and pydefect 0.10.1 for the correction", "known_error": "Twenty-four acceptors' levels were 0.26 eV from measured ones on average, and mostly too deep, and localised holes were up to 0.8 eV too deep; formation energies were 0.5 eV off for Schottky and Frenkel pairs, nearly all in halides, and a like calculation of neutral oxygen vacancies was 0.8 eV off."}, "notes": ["Charges from +3 to −1 were calculated, in a supercell of 60 atoms whose images lie 9.7 Å apart. There, at one mean-value k-point, away from Γ, VASP relaxed 16 defect structures with PBEsol, and then, with r²SCAN, the best at each charge that the defect held. A relaxation stops, often at its first step in the second functional, once it is predicted to gain under 4 meV more in the first or 8 meV in the second, and that gain is counted. One that runs out of steps may have up to 50 meV left. The size correction (after Kumagai and Oba) uses a static permittivity of 12.9 to 15.8 by axis.", "The remaining notes are on the crystal's structure and ground state.", "The gap in r²SCAN is typically 20 to 30% too narrow, by our tests."], "caution": "Some of these results are doubtful; see the notes after them.", "structure": {"cell": {"a": 9.694, "b": 5.596, "c": 5.63, "beta": 125.43}, "sites": [["Sr", "4i", 0.2499, 0, 0.7481], ["Mg", "2a", 0, 0, 0], ["Te", "2d", 0, 0.5, 0.5], ["O", "4i", 0.2594, 0, 0.2133], ["O", "8j", 0.024, 0.2584, 0.2842]], "relaxed_in": "r²SCAN", "starting_structure": "a calculated one from the Materials Project"}, "values": {"host_band_gap_eV": 4.58, "stable_charges": null, "transition_levels": [{"charges": "+2/+1", "above_valence_band_eV": null, "below_conduction_band_eV": null}, {"charges": "+1/0", "above_valence_band_eV": null, "below_conduction_band_eV": null}, {"charges": "0/-1", "above_valence_band_eV": 1.07, "below_conduction_band_eV": 3.51, "kind": "hole localised at the defect"}], "formation_energy_with_fermi_level_at_valence_band_top_eV": {"+2": 1.99, "+1": null, "0": 2.23, "-1": 3.3}, "formation_energy_with_fermi_level_in_mid_gap_eV": 1.01, "growth_for_these_energies": {"favours_the_defect": "most", "chemical_potentials_from_elements_at_0_K_eV": {"Li": -3.11, "Sr": -6.26}, "in_equilibrium_with": ["O₂ gas at 1000 K and 1 bar", "solid Mg₃TeO₆ from the Materials Project", "solid Li₂TeO₄ from the Materials Project", "solid Li₄TeO₅ from the Materials Project"]}, "unpaired_electrons": {"+2": 1, "+1": 0, "0": 1, "-1": 0}, "capture_of_a_carrier": {"charge_before": 0, "captures": "electron", "zero_phonon_line_eV": 3.51, "relaxation_energy_eV": 1.16, "mean_phonon_energy_meV": 57, "huang_rhys_factor": 20.3, "classical_barrier_to_nonradiative_capture_eV": 1.19, "emission_peak_if_radiative_eV": 2.35, "emission_width_at_300_K_eV": 0.68}}, "ground_state": {"method": "r²SCAN", "program": "our DFT code", "energy_above_hull_meV_per_atom": 0, "magnetic_order": "none"}, "notes_on_the_results": {"notes": ["Aligned by the mean electrostatic potential, HSE06's valence-band top lies 0.84 eV below r²SCAN's, and its conduction-band bottom 0.27 eV above r²SCAN's, whose gap is 3.47 eV with the supercell's settings. These values leave out spin–orbit coupling, which hardly changes the ground state's gap. Unless it is said below, a deep level stays put while those edges move, so its depth changes by that edge's shift.", "The charges' crossing (+2/−1) lies 0.44 eV above the valence-band top. At the level (0/−1) the hole is localised on a single O (one with 1 Mg, 3 Sr and 1 Te neighbours). Its energy is taken from the orbital that it empties, in the distorted cell with that orbital filled, since r²SCAN would spread it out, and moves with the valence-band top from r²SCAN to HSE06.", "At a charge of −1, it has 5 O at 2.17 to 2.39 Å, where Sr had 12 O at 2.57 to 3.07 Å (of which 7 O are now 3.14 to 3.59 Å away), and lies 0.8 Å off the site. At a charge of +2, with one unpaired electron and 73% of the atoms' spin on two O, it has 7 O at 2.08 to 2.99 Å, where Sr had 12 O at 2.57 to 3.07 Å (of which 5 O are now 3.09 to 3.60 Å away), and lies 0.8 Å off the site, and one O atom has moved 1.6 Å towards the defect's site, and two O have formed a bond of 1.40 Å. At a charge of 0 the defect has the localised hole. 69% of its orbital is on one O, with 16% on another O nearby. The first O's bond to Te, of 1.90 Å, lengthens by 0.08 Å, its bond to Mg, of 2.03 Å, lengthens by 0.07 Å, and its 3 bonds to Sr, of 2.76 to 2.96 Å, lengthen by between 0.00 and 0.16 Å. Farther out, one O at 4.61 Å moves most, by 0.26 Å outwards.", "At a charge of 0 the defect can capture an electron from the conduction-band bottom, which frees 3.51 eV. The atoms then move, by 3.3 amu^½ Å in mass-weighted distance, and give 1.16 eV to phonons, so the emission peaks at 2.35 eV. Of that relaxation, 0.43 eV is the correction for the cell's size, mostly for the ions' polarisation beyond it. The motion and its forces are only those within the cell. By the forces that set off that motion, the phonons' mean energy is 57 meV, and so the Huang–Rhys factor is 20. That makes the band 0.61 eV wide at half its height in the cold, and 0.68 eV at 300 K. The two states' parabolas cross 1.2 eV up, which is the classical barrier to capture without light. Any error in HSE06's gap passes into these energies. Stiff modes rule the phonons' mean energy, so the Huang–Rhys factor is a lower bound. The electron is taken from its band's edge, though by this method it first traps itself in this crystal, by 0.31 eV, which would lower the zero-phonon line by as much. In our tests in GaN, this method's emission peaks were 0.15 to 0.9 eV too low.", "The closed shell at a charge of +1 came out unstable beside a stable open one, from whose structure it wasn't started. So a lower form or spin of it may have been missed, and its energy and levels aren't settled. By this method a hole also traps itself in the perfect crystal, by 0.46 eV, so no more than the rest of its depth binds it to the defect.", "These numbers aren't settled, and are only for information. The charges that came out stable are +2, 0 and −1. With the Fermi level at the valence-band top, the formation energy came out at 2.49 eV at a charge of +1. Counted from the valence-band top, the runs put the level (+2/0) at 0.12 eV.", "O₂ is taken as no richer than at 1000 K and 1 bar, and all else is at 0 K. With the Fermi level less than 1.28 eV below the conduction-band bottom its energy is below zero, so it would form until it had pushed the Fermi level back.", "Its structure at a charge of +1 isn't described here, and may differ by bonds that are broken or made. Only the nearest neighbours are listed, so longer bonds may be left out. HSE06 often makes so wide a gap too narrow, by a few tenths of an eV or, in the widest, by over 2 eV, so levels may lie further from one edge or both than is given, and one just inside the true gap may be missed. The edges' error also passes into the formation energies of charged states, and of those with a shallow or localised carrier."]}, "run_times": {"this_property": ["Our DFT code, r²SCAN single point (10 atoms, 4×4×4 k-mesh): 4 s on 4 vCPUs (Intel Xeon 6975P-C).", "Our DFT code, HSE06 single point with band energies (10 atoms, 48 k-points, bands at 2 k-points): 35 s on 16 vCPUs (AMD EPYC).", "Our DFT code, r²SCAN single point with band energies (10 atoms, 162 k-points, bands at 4 k-points): 7 s on 4 vCPUs (AMD EPYC).", "Our DFT code, r²SCAN DFPT Γ-point phonons, permittivity and Born charges with their ground state (10 atoms, 4×4×4 k-mesh, further k-points of its own for the field's response): 88 s on 4 vCPUs (Intel Xeon Platinum 8488C).", "pydefect, finite-size charge corrections, 31 runs: 2 to 4 s each on 4 vCPUs, summing to 79 s.", "Its runs, timed or not, include those on the perfect crystal, and any on an element, but not those behind its hull of competing phases."]}}